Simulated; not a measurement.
{"formula": "Ba2PtGa3", "space_group": "Fmmm", "property": "electric field gradients and quadrupole couplings", "method": {"name": "r²SCAN", "program": "dft", "known_error": "These runs use's own PAW data, which differ from the ground state's."}, "notes": ["The gradients are for atoms at rest. Vzz is the tensor's principal value of largest size. A coupling is the size of eQVzz/h, for the isotope's tabulated quadrupole moment Q (Stone, IAEA, INDC(NDS)-0833, 2021). A site's number counts its element's sites in the structure's order.", "Spin–orbit coupling is left out, which can move the gradients at and beside Pt. In our tests it moved some heavy elements' by next to nothing, and Bi's in Bi₂Se₃ by over half.", "We haven't compared a gradient at Pt with measurement, so the known error doesn't cover it."], "caution": "Some of these results are doubtful; see the notes after them.", "values": {"sites": {"Ba1": {"Vzz_1e21_V_per_m2": -12.5, "asymmetry": 0.06, "isotope": "137Ba", "quadrupole_coupling_size_MHz": 71.5, "highest_NQR_line_MHz": 35.8}, "Ba2": {"Vzz_1e21_V_per_m2": -9.9, "asymmetry": 0.1, "isotope": "137Ba", "quadrupole_coupling_size_MHz": 56.5, "highest_NQR_line_MHz": 28.3}, "Pt": {"Vzz_1e21_V_per_m2": 30.7, "asymmetry": 0.42, "Vzz_axis": "along b"}, "Ga1": {"Vzz_1e21_V_per_m2": 2.91, "asymmetry": 0.02, "isotope": "69Ga", "quadrupole_coupling_size_MHz": 12.1, "highest_NQR_line_MHz": 6.03}, "Ga2": {"Vzz_1e21_V_per_m2": 4.01, "asymmetry": 0.79, "isotope": "69Ga", "quadrupole_coupling_size_MHz": 16.6, "highest_NQR_line_MHz": 9.12}}}, "structure": {"cell": {"a": 8.909, "b": 10.027, "c": 14.978}, "sites": [["Ba", "8f", 0.25, 0.25, 0.25], ["Ba", "8h", 0, 0.2313, 0], ["Pt", "8i", 0, 0, 0.163], ["Ga", "8i", 0, 0, 0.3308], ["Ga", "16n", 0.2459, 0, 0.4146]], "relaxed_in": "r²SCAN", "starting_structure": "a calculated one from the Alexandria database"}, "ground_state": {"method": "r²SCAN", "program": "dft", "energy_above_hull_meV_per_atom": 79, "magnetic_order": "none"}, "notes_on_the_results": {"notes": ["By Löwdin's projections in the DFT code, Pt's d orbitals hold 9.09 electrons, and dxy + dx²−y² − (dxz + dyz)/2 − dz² is −0.13, with z along the axis of Vzz. These counts move charge from anions to cations, so they compare only between sites with like neighbours, and to about 0.03 electron. A positive imbalance makes Vzz more positive, but uneven p orbitals, which aren't counted, often outweigh it.", "The gradient at Pt is what is left of large parts that cancel.", "At Ba1, Ba2, Ga1 and Ga2, a coarser mesh of k-points may change the gradient by up to a quarter, or by 0.04 × 10²¹ V/m² where it is small."]}, "run_times": {"this_property": ["r²SCAN single point with electric field gradients (12 atoms, 600 k-points): 72 s on 4 vCPUs (Intel Xeon).", "r²SCAN single point with electric field gradients on a coarser k-mesh as a check (12 atoms, 288 k-points): 48 s on 4 vCPUs (Intel Xeon).", "r²SCAN single point (12 atoms, 288 k-points): 17 s on 16 vCPUs (Intel Xeon).", "Together these used 13 vCPU-minutes."]}}